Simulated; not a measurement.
{"formula": "Ti7VN8", "space_group": "Fm-3m", "property": "dilute substitutional solute", "of": {"solute": "Te"}, "method": {"name": "r²SCAN supercell, relaxed in a fixed cell and corrected for its strain", "program": "dft", "known_error": "In pure non-magnetic metals, plain r²SCAN missed 22 measured heats of solution by 0.13 eV on average and up to 0.5, 32 changes of volume by 0.6 Å³ and up to 3.8, with transition metals' the worst, and 18 bindings with a vacancy by 0.07 eV and up to 0.2, and all three heats at saturation were 0.3 to 0.7 eV too high; no compound was checked; no magnet was checked in this functional."}, "notes": ["One atom of Te took the place of one of Ti or V or N in a ferrimagnetic supercell of 96 atoms that repeats every 10.4 Å, and the atoms were relaxed in the fixed cell. Each of five unlike sites was calculated.", "No site between the atoms was calculated. Each relaxation kept its starting symmetry, so a lower form with less would have been missed. Zero-point motion and the entropy of vibrations are left out.", "An element's sites are numbered in the order in which the structure lists them.", "The remaining notes are on the crystal's structure and ground state.", "r²SCAN can give a metal moments that are too large, or that the real one lacks, and can choose the wrong order."], "caution": "Some of these results are doubtful; see the notes after them.", "values": {"replaces": "Ti", "site": ["Ti", "4a", 0, 0, 0], "heat_of_solution_from_its_element_eV": 7.12, "chemical_potential_of_the_replaced_atom_for_that_heat_from_its_element_eV": -2.86, "heat_of_solution_at_saturation_eV": 7.12, "change_of_volume_Å3_per_solute_atom": 9.6}, "structure": {"cell": {"a": 8.452}, "sites": [["Ti", "4a", 0, 0, 0], ["Ti", "24d", 0, 0.25, 0.25], ["V", "4b", 0.5, 0.5, 0.5], ["N", "8c", 0.25, 0.25, 0.25], ["N", "24e", 0.249, 0, 0]], "relaxed_in": "r²SCAN", "starting_structure": "an ordered model of a disordered alloy, made by putting other elements into a structure from the Materials Project or the Crystallography Open Database and relaxing it with the learned potential PET-OMat"}, "ground_state": {"method": "r²SCAN", "program": "dft", "energy_above_hull_meV_per_atom": 5, "magnetic_order": "ferrimagnetic"}, "notes_on_the_results": {"notes": ["Its heat of solution on Ti1 is 7.12 eV, counted from trigonal Te (space group P3_121). That is for the growth of the host that favours the solute most, with a chemical potential, counted from the element at 0 K, of −2.86 eV for Ti, in equilibrium with N₂ gas at 1000 K and 1 bar and solid VN from the Materials Project. It would be 7.20 eV on Ti2, 7.31 eV on V, 7.89 eV on N2 and 8.32 eV on N1, in the growth that favours each. So those differences aren't site preferences. In a growth in which the host is poorest in Ti, the Te prefers the site of Ti1 to that of V by 0.19 eV. In a growth in which the host is poorest in V, the Te prefers the site of Ti1 to that of V by 0.19 eV. In a growth in which the host is poorest in N, the Te prefers the site of N2 to that of Ti1 by 0.33 eV. None of the compounds of Te that were calculated would form first in that growth, so the heat at saturation is the same. The higher that is, the less dissolves.", "Relaxing moves the nearest atoms: 6 N by 0.03 Å outwards on average. By the cell's stress and the host's bulk modulus, each atom of Te would swell the crystal by 9.6 Å³, or 102% of a mean atom's volume. For the fixed cell's strain, 0.06 eV has been taken off its energy there. For so large a misfit, larger cells changed the heats by up to 0.2 eV in our tests. The Te has next to no moment. It changes the crystal's net moment by +0.30 μB."]}, "run_times": {"this_property": ["Choice of a supercell: 2 s on 16 vCPUs (Intel Xeon).", "r²SCAN single point, 7 runs (spin-polarised): from 31 s (16 atoms, 1,080 k-points) to 8.6 min (96 atoms, 180 k-points) on 16 vCPUs, summing to 31 min.", "r²SCAN single point (96 atoms, 180 k-points, spin-polarised): 6.4 min on 32 vCPUs (AMD EPYC).", "r²SCAN relaxation in a fixed cell, 10 runs (96 atoms, 3×3×3 k-mesh, spin-polarised): from 1.8 min (4 steps) to 5.7 min (7 steps) on 16 vCPUs (AMD EPYC), summing to 34 min.", "Together these used 21 vCPU-hours.", "Its runs, timed or not, include those on the perfect crystal, but not any shared ones behind its elements' energies and its competing phases."]}}